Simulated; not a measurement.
{"formula": "HfZr6Bi2", "space_group": "P-62m", "property": "orbital make-up of the electronic states", "method": {"name": "r²SCAN, with Löwdin's projections of the states", "program": "our DFT code", "known_error": "In our tests on 61 crystals, our DFT code and VASP agreed within 0.05 eV on a centre and 1 point on a share nine times in ten, but another choice of orbitals often changes a share by 10 to 60% of itself, and typically moves a centre by 0.1 eV, or by 0.3 for an early metal's d and 0.7 for a metal's p."}, "notes": ["Our DFT code projects the states on free atoms' orbitals, made orthogonal by Löwdin's method, and our own script averages over energy, so counts and shares are approximate.", "A shell's centre is the mean energy of the middle 80% of its filled states, over all its element's atoms, and its marks are the means around their 10% and 90% points. Its count includes its share of the bonds, so a formally empty shell has one too.", "Energies are from the Fermi level, and states are counted down to −17 eV. A shell may have gaps between its marks, so its centre is a mean and needn't be a level. Weight in a distant band can pull a mark far out, and the centre too.", "Densities of states are of both spins, and are converged to about 5%, except beside narrow peaks and in dips. Those at the Fermi level are averaged over about 0.1 eV, so beside a steep edge they take in its tail.", "The rest of the states lies in shells that aren't named, such as most elements' outer s, or in no orbital, as between the atoms. Most metals' empty p shells aren't projected on, so their neighbours' counts and shares take in part of that weight.", "These states are calculated without spin–orbit coupling, which would split Bi 6p and Hf 5d."], "values": {"filled_shells": {"Hf 5d": {"electrons_per_atom": 3.3, "centre_eV": -1.64, "lower_mark_eV": -2.6, "upper_mark_eV": -0.8}, "Zr 4d": {"electrons_per_atom": 3.1, "centre_eV": -1.68, "lower_mark_eV": -3.9, "upper_mark_eV": -0.4}, "Bi 6s": {"electrons_per_atom": 1.6, "centre_eV": -11.84, "lower_mark_eV": -12.2, "upper_mark_eV": -10.3}, "Bi 6p": {"electrons_per_atom": 3.7, "centre_eV": -3.58, "lower_mark_eV": -4.9, "upper_mark_eV": -1.6}}, "states_at_the_fermi_level_per_eV_per_atom": 0.56, "mean_states_per_eV_per_atom_in_ranges_from_the_fermi_level": {"−1.5 to 0 eV": 0.89, "−0.3 to 0 eV": 0.55, "0 to 0.3 eV": 0.98, "0 to 1.5 eV": 0.9}, "shares_at_the_fermi_level_percent": {"Zr 4d": 82, "Hf 5d": 9, "Bi 6p": 3, "the rest": 6}, "states_at_the_fermi_level_per_eV_per_atom_of_its_element": {"Hf 5d": 0.43, "Zr 4d": 0.69, "Bi 6s": 0.005, "Bi 6p": 0.075}}, "structure": {"cell": {"a": 7.876, "c": 3.99}, "sites": [["Hf", "1a", 0, 0, 0], ["Zr", "3f", 0.4009, 0, 0], ["Zr", "3g", 0.7533, 0, 0.5], ["Bi", "2d", "1/3", "2/3", 0.5]], "relaxed_in": "r²SCAN", "starting_structure": "a calculated one from the Alexandria database"}, "ground_state": {"method": "r²SCAN", "program": "our DFT code", "energy_above_hull_meV_per_atom": 60, "magnetic_order": "none"}, "notes_on_the_results": {"notes": ["Within 1.5 eV of the Fermi level the density of states, per eV and atom and averaged over about 0.1 eV, is highest (1.59) at −0.90 eV. It stays above half of that from −1.28 to −0.73 eV. Within 1.5 eV of the Fermi level it is lowest (0.50) at −0.05 eV."]}, "run_times": {"this_property": ["Our DFT code, r²SCAN single point with density of states (9 atoms, 225 k-points, 1,700-point k-mesh for the density of states): 28 s on 16 vCPUs (AMD EPYC)."]}}